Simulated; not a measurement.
{"formula": "Dy2O3", "space_group": "Ia-3", "property": "a dopant's or impurity's charge states, levels and formation energy", "of": {"defect": "Au on Dy's site", "site": ["Dy", "24d", 0.2823, 0, 0.25]}, "series": ["Guests on Dy's site in Dy2O3 (Ia-3)", "Au on Dy's site in different crystals"], "results": {"r²SCAN": {"method": {"name": "r²SCAN supercell at one k-point, searched from several starting structures in PBEsol, corrected for its size, and set against HSE06's band edges, with the energies of the states that are stable or nearly so from a larger supercell of 160 atoms", "program": "VASP 6.6.1 for the supercells and the alignment of the band edges, and our DFT code for the host's permittivities, gap in HSE06 and competing phases, with our own scripts for the search, the relaxations and the size correction", "known_error": "As it's run here, against 33 measured levels of 4d and 5d metals on a site (21 in Si or Ge), this method was 0.18 eV off on average, or 14% of the gap (35% at worst), and mostly too high, where guessing mid-gap is 26% off. Any that it didn't find in the gap (5) count as at its edge. That passed our mark. The tests of the method as it's run here weren't blind: the calculation, and our rules for which values count, were refined after results on those cases had been seen, though nothing was fitted to them. Localised holes have come out as much as 0.8 eV too deep, which for Zn in Ga₂O₃ was 108% of the measured depth. Formation energies were checked only for 8 interstitial 3d metals in Si, and were 0.43 eV (16%) from measured ones on average, and mostly too low.", "formation_energies": "They are VASP's, all lowered by 0.29 eV, which is our DFT code's difference from it on single points at a charge of 0, each with its own elements. That is because VASP's PAW files here are lighter. For these runs in our DFT code, VASP's structures were stretched evenly by 0.67% in length, to its own lattice for this crystal. At a charge of −4 the shifted energy still lies about 0.15 eV above our DFT code's."}, "values": {"host_band_gap_in_HSE06_eV": 5.45, "stable_charges": [2, 1, 0, -2, -4], "further_charges_may_be_stable": true, "transition_levels": [{"charges": "+2/+1", "above_valence_band_eV": null, "below_conduction_band_eV": null}, {"charges": "+1/0", "rests_on": "the carrier's orbital in the distorted cell without it, which avoids self-interaction", "above_valence_band_eV": 1.38, "below_conduction_band_eV": 4.07, "kind": "hole localised at the defect"}, {"charges": "0/-2", "above_valence_band_eV": 2.74, "below_conduction_band_eV": 2.71}, {"charges": "-2/-4", "above_valence_band_eV": 5.11, "below_conduction_band_eV": 0.35}], "formation_energy_with_fermi_level_at_valence_band_top_eV": {"+2": -0.07, "+1": 0.97, "0": 2.35, "-1": 5.27, "-2": 7.84, "-3": 13.32, "-4": 18.05}, "formation_energy_with_fermi_level_in_mid_gap_eV": 2.35, "growth_for_these_energies": {"favours_the_defect": "most", "chemical_potentials_from_elements_at_0_K_eV": {"Au": 0.0, "Dy": -7.83}, "in_equilibrium_with": ["elemental Au", "O₂ gas at 1000 K and 1 bar"]}, "unpaired_electrons_outside_4f_shells": {"+2": 0, "+1": 1, "0": 0, "-2": 0, "-4": 0}, "capture_of_a_carrier": {"charge_before": -1, "captures": "electron", "zero_phonon_line_eV": 2.88, "relaxation_energy_eV": 1.43, "mean_phonon_energy_meV": 48, "huang_rhys_factor": 29.8, "classical_barrier_to_nonradiative_capture_eV": 0.37, "emission_peak_if_radiative_eV": 1.45, "emission_width_at_300_K_eV": 0.72}}, "bader_charges": {"method": "Bader's partition of r²SCAN's density in our DFT code, on VASP's structures and spins, in units of e. They are usually much smaller than formal charges. For these runs in our DFT code, VASP's structures were stretched evenly by 0.67% in length, to its own lattice for this crystal.", "by_the_cell's_charge": {"+3": {"guest": 1.11, "atom_that_it_replaces": 2.16, "nearest_neighbours": [{"element": "O", "count": 4, "mean_charge": -1.21, "in_the_perfect_crystal": -1.44}]}, "+2": {"guest": 1.58, "atom_that_it_replaces": 2.16, "nearest_neighbours": [{"element": "O", "count": 6, "mean_charge": -1.15, "in_the_perfect_crystal": -1.44}]}, "0": {"guest": 1.12, "atom_that_it_replaces": 2.16, "nearest_neighbours": [{"element": "O", "count": 4, "mean_charge": -1.23, "in_the_perfect_crystal": -1.44}]}, "−2": {"guest": 0.31, "atom_that_it_replaces": 2.16, "nearest_neighbours": [{"element": "O", "count": 2, "mean_charge": -1.27, "in_the_perfect_crystal": -1.44}]}, "−4": {"guest": -0.67, "atom_that_it_replaces": 2.16, "nearest_neighbours": [{"element": "Dy", "count": 1, "mean_charge": 2.08, "in_the_perfect_crystal": 2.16}, {"element": "O", "count": 3, "mean_charge": -1.37, "in_the_perfect_crystal": -1.44}]}}}, "second_code": {"method": "Our DFT code repeated the stable states in r²SCAN as single points on VASP's structures and spins, with its own PAW files and its own energies of the elements. It then searched each for a lower electronic state, with the spin free and the atoms held. The structures, the band edges, any change in a larger supercell and any hydrogen-like estimate are taken from the first calculation, so those aren't checked. For these runs in our DFT code, VASP's structures were stretched evenly by 0.67% in length, to its own lattice for this crystal. For a localised carrier only the closed shell at its structure was repeated, since its energy is taken from that.", "levels_above_valence_band": {"(+1/0)": {"VASP_eV": 1.38, "dft_eV": 1.32, "difference_as_percent_of_the_gap": -1.0}, "(0/−2)": {"VASP_eV": 2.74, "dft_eV": 2.73, "difference_as_percent_of_the_gap": -0.1}, "(−2/−4)": {"VASP_eV": 5.11, "dft_eV": 5.04, "difference_as_percent_of_the_gap": -1.2}}, "formation_energy_from_the_elements_in_mid_gap": {"VASP_eV": 10.47, "dft_eV": 10.18, "difference_as_percent": -2.8}, "search_by_charge": {"+3": "It found no state more than 0.05 eV lower.", "+2": "It found no state more than 0.05 eV lower.", "0": "It found no state more than 0.05 eV lower.", "−2": "It found no state more than 0.05 eV lower.", "−4": "It found no state more than 0.05 eV lower."}}, "g0w0": {"method": "Our DFT code ran G₀W₀ from r²SCAN, without spin–orbit coupling, on the host's own cell, with a k-mesh of 2×2×2, and on the defect's closed shells, with the supercell's 80 sites and one k-point. A closed shell's quasiparticle gives the level with the atoms held, and our own code corrects that for the cell's size, taking its charge as a point. VASP's energy of the relaxation that follows is added where an electron leaves, and subtracted where one arrives. A level that takes several electrons at once is the mean of its steps. These levels weren't converged in the cell's size or checked against measurements, and a d or f level can depend strongly on the functional from which G₀W₀ starts.", "host's_gap_eV": 5.9, "levels": {"(0/−2)": {"r²SCAN's_level_as_percent_of_HSE06's_gap": 50, "G₀W₀'s_level_above_its_valence_band_eV": 2.69, "as_percent_of_its_gap": 46, "steps": [{"from_charge": 0, "to_charge": -1, "G₀W₀'s_level_with_the_atoms_held_eV": 4.23, "r²SCAN's_relaxation_energy_eV": 1.37, "change_in_a_larger_supercell_eV": 0.03}, {"from_charge": -2, "to_charge": -1, "G₀W₀'s_level_with_the_atoms_held_eV": 1.46, "r²SCAN's_relaxation_energy_eV": 1.04, "change_in_a_larger_supercell_eV": 0.01}]}}}}, "HSE06": {"method": {"name": "HSE06 supercell at one k-point, with the atoms relaxed from where r²SCAN left them after a search in PBEsol, and also from where the other hybrid did, and corrected for its size, with r²SCAN's changes of energy in a larger supercell of 160 atoms", "program": "Our DFT code, after the semilocal runs in VASP 6.6.1, with our own scripts for the search, the relaxations and the size correction", "known_error": "As it's run here, against 33 measured levels of 4d and 5d metals on a site (21 in Si or Ge), this method was 0.12 eV off on average, or 10% of the gap (32% at worst), and mostly too high, where guessing mid-gap is 26% off. Any that it didn't find in the gap (6) count as at its edge. That passed our mark. The tests of the method as it's run here weren't blind: the calculation, and our rules for which values count, were refined after results on those cases had been seen, though nothing was fitted to them. It usually binds a localised hole less deeply than the study in r²SCAN does."}, "values": {"host_band_gap_eV": 5.46, "stable_charges": [2, 0, -2, -4], "further_charges_may_be_stable": true, "transition_levels": [{"charges": "+2/0", "above_valence_band_eV": 1.13, "below_conduction_band_eV": 4.33}, {"charges": "0/-2", "above_valence_band_eV": 2.79, "below_conduction_band_eV": 2.68}, {"charges": "-2/-4", "above_valence_band_eV": 5.23, "below_conduction_band_eV": 0.23}]}}, "DD-RSH-CAM": {"method": {"name": "DD-RSH-CAM supercell at one k-point, with the atoms relaxed from where r²SCAN left them after a search in PBEsol, and also from where the other hybrid did, and corrected for its size, with r²SCAN's changes of energy in a larger supercell of 160 atoms", "program": "Our DFT code, after the semilocal runs in VASP 6.6.1, with our own scripts for the search, the relaxations and the size correction", "known_error": "As it's run here, against 31 measured levels of 4d and 5d metals on a site (21 in Si or Ge), this method was 0.17 eV off on average, or 13% of the gap (32% at worst), and mostly too high, where guessing mid-gap is 25% off. Any that it didn't find in the gap (6) count as at its edge. That passed our mark. It gave no value for 2 more. The tests of the method as it's run here weren't blind: the calculation, and our rules for which values count, were refined after results on those cases had been seen, though nothing was fitted to them. Localised holes have come out over 1 eV too deep, which for Li in MgO is over 150% of the measured depth."}, "values": {"host_band_gap_eV": 6.73, "stable_charges": null, "transition_levels": [{"charges": "+1/0", "above_valence_band_eV": 2.1, "below_conduction_band_eV": 4.63}, {"charges": "0/-2", "above_valence_band_eV": 3.66, "below_conduction_band_eV": 3.06}, {"charges": "-2/-4", "above_valence_band_eV": 6.23, "below_conduction_band_eV": 0.49}]}}}, "formation_energy_from_the_elements_in_mid_gap": {"about": "The guest comes from its element at 0 K, and any atom that it replaces returns to its own, so no compound limits their chemical potentials. The Fermi level is in the middle of HSE06's gap, and each method has its own lowest charge there. The elements have r²SCAN's structures and magnetic orders in each method, but for weak moments and moves worth under 0.05 eV, and any change that r²SCAN found in a larger supercell is added in each. Unless it's noted otherwise, the r²SCAN and rev-vdW-DF2 values are VASP's, shifted by our DFT code's difference from it on single points in r²SCAN. The HSE06 value comes from the same code and supercells as its levels, with no dispersion forces. The rev-vdW-DF2 value comes from single points in VASP on r²SCAN's structures and spins, at each charge within 0.5 eV of the lowest in r²SCAN. HSE06's and rev-vdW-DF2's formation energies haven't been checked against measurements. The charge in mid-gap is 0 in r²SCAN, −2 in rev-vdW-DF2. The shift of VASP's values is 0.29 eV downwards. The 4f electrons of Dy are held in the core, in the metal too, which may move all these values alike by some tenths of an eV.", "r²SCAN": {"program": "VASP, shifted towards our DFT code", "charge": 0, "energy_eV": 10.18}, "HSE06": {"no_value": "It isn't settled in this method."}, "rev-vdW-DF2": {"program": "VASP, shifted towards our DFT code", "charge": -2, "energy_eV": 9.75}, "agreement": {"on_the_sign": "they agree", "spread_eV": 0.43, "spread_as_percent_of_the_mean_size": 4}}, "explaining_quantities": {"about": "These are for the first supercell, and the charges that came out stable, except those whose energy is only an estimate. Each functional relaxes from the last one's structure, and stops once it's predicted to gain under 8 meV more (16 in r²SCAN, after its first step), so distances may be a few hundredths of an Å off its own minimum, or still the last one's. One k-point can split bonds that should be equal, by as much as 6% for a soft centre in a narrow gap, and so a splitting of that size doesn't show a real distortion. A guest's move off its site may be false too. Orbitals are Kohn–Sham ones at the supercell's one k-point, which misses the band edges, and count from that functional's own valence-band top with no correction for the cell's charge, so they aren't transition levels. The nearest atoms needn't all be bonded.", "host_band_edges_on_r²SCAN's_structure_with_the_mean_potentials_aligned": {"r²SCAN": {"valence_band_top_eV": 0.0, "conduction_band_bottom_eV": 4.52}, "HSE06": {"valence_band_top_eV": -0.75, "conduction_band_bottom_eV": 4.7}}, "host_static_permittivity_in_r²SCAN_principal_values": [12.7, 12.7, 12.7], "r²SCAN": {"moments_and_shares": "within VASP's atomic spheres", "nearest_atoms_of_the_replaced_atom_Å": {"O": [2.25, 2.25, 2.26, 2.26, 2.34, 2.34]}, "by_charge": {"+3": {"is_settled": false, "nearest_atoms_Å": {"O": [2.02, 2.02, 2.03, 2.03, 2.9, 2.91]}, "guest_off_its_site_Å": 0.8, "largest_move_of_a_host_atom_Å": 0.96, "the_cell's_moment_μB": 1, "moment_on_the_guest_μB": 0.01, "highest_filled_orbital": {"eV": -0.04, "percent_on_the_guest": 8}, "lowest_empty_orbital": {"eV": 0.99, "percent_on_the_guest": 2}}, "+2": {"no_atom_moved_in_this_functional": true, "nearest_atoms_Å": {"O": [2.06, 2.07, 2.09, 2.09, 2.09, 2.09]}, "guest_off_its_site_Å": 0.07, "largest_move_of_a_host_atom_Å": 0.26, "the_cell's_moment_μB": 0, "highest_filled_orbital": {"eV": -0.04, "percent_on_the_guest": 4}, "lowest_empty_orbital": {"eV": 1.48, "percent_on_the_guest": 39}}, "+1": {"nearest_atoms_Å": {"O": [2.03, 2.03, 2.1, 2.11, 2.34, 2.62]}, "guest_off_its_site_Å": 0.11, "largest_move_of_a_host_atom_Å": 0.3, "percent_of_the_trapped_carrier_on_the_guest": 40}, "0": {"no_atom_moved_in_this_functional": true, "nearest_atoms_Å": {"O": [2.01, 2.01, 2.12, 2.12, 2.83, 2.85]}, "guest_off_its_site_Å": 0.22, "largest_move_of_a_host_atom_Å": 0.5, "the_cell's_moment_μB": 0, "highest_filled_orbital": {"eV": 0.4, "percent_on_the_guest": 22}, "lowest_empty_orbital": {"eV": 2.56, "percent_on_the_guest": 47}}, "-2": {"nearest_atoms_Å": {"O": [2.03, 2.04, 2.7, 2.79], "Dy": [3.04, 3.12]}, "guest_off_its_site_Å": 1.19, "largest_move_of_a_host_atom_Å": 0.41, "the_cell's_moment_μB": 0, "highest_filled_orbital": {"eV": 1.04, "percent_on_the_guest": 39}, "lowest_empty_orbital": {"eV": 4.93, "percent_on_the_guest": 16}}, "-4": {"nearest_atoms_Å": {"O": [2.53, 2.9, 3.08], "Dy": [2.81, 3.03, 3.07]}, "guest_off_its_site_Å": 1.29, "largest_move_of_a_host_atom_Å": 1.25, "the_cell's_moment_μB": 0, "highest_filled_orbital": {"eV": 2.68, "percent_on_the_guest": 38}, "lowest_empty_orbital": {"eV": 5.01, "percent_on_the_guest": 3}}}}, "HSE06": {"moments_and_shares": "Hirshfeld's and Voronoi's, in our DFT code", "nearest_atoms_of_the_replaced_atom_Å": {"O": [2.25, 2.25, 2.26, 2.26, 2.34, 2.34]}, "by_charge": {"+3": {"is_settled": false, "nearest_atoms_Å": {"O": [1.99, 1.99, 2.0, 2.0, 2.86, 2.86]}, "guest_off_its_site_Å": 0.81, "largest_move_of_a_host_atom_Å": 0.96, "the_cell's_moment_μB": 1, "moment_on_the_guest_μB": 0.01, "highest_filled_orbital": {"eV": -0.06, "percent_on_the_guest": 6}, "lowest_empty_orbital": {"eV": 2.65, "percent_on_the_guest": 1}}, "+2": {"nearest_atoms_Å": {"O": [2.02, 2.02, 2.03, 2.04, 2.04, 2.04]}, "guest_off_its_site_Å": 0.07, "largest_move_of_a_host_atom_Å": 0.31, "the_cell's_moment_μB": 0, "highest_filled_orbital": {"eV": -0.02, "percent_on_the_guest": 5}, "lowest_empty_orbital": {"eV": 3.03, "percent_on_the_guest": 36}}, "0": {"nearest_atoms_Å": {"O": [1.99, 1.99, 2.08, 2.08, 2.8, 2.81]}, "guest_off_its_site_Å": 0.22, "largest_move_of_a_host_atom_Å": 0.46, "the_cell's_moment_μB": 0, "highest_filled_orbital": {"eV": 0.46, "percent_on_the_guest": 19}, "lowest_empty_orbital": {"eV": 4.08, "percent_on_the_guest": 42}}, "-2": {"nearest_atoms_Å": {"O": [2.01, 2.02, 2.66, 2.79], "Dy": [3.06, 3.14]}, "guest_off_its_site_Å": 1.15, "largest_move_of_a_host_atom_Å": 0.41, "the_cell's_moment_μB": 0, "highest_filled_orbital": {"eV": 1.26, "percent_on_the_guest": 38}, "lowest_empty_orbital": {"eV": 5.93, "percent_on_the_guest": 4}}, "-4": {"nearest_atoms_Å": {"O": [2.49, 2.92], "Dy": [2.84, 3.02, 3.07]}, "guest_off_its_site_Å": 1.27, "largest_move_of_a_host_atom_Å": 1.24, "the_cell's_moment_μB": 0, "highest_filled_orbital": {"eV": 3.17, "percent_on_the_guest": 40}, "lowest_empty_orbital": {"eV": 5.96, "percent_on_the_guest": 3}}}}, "DD-RSH-CAM": {"moments_and_shares": "Hirshfeld's and Voronoi's, in our DFT code", "nearest_atoms_of_the_replaced_atom_Å": {"O": [2.25, 2.25, 2.26, 2.26, 2.34, 2.34]}, "by_charge": {"+3": {"is_settled": false, "nearest_atoms_Å": {"O": [1.98, 1.98, 1.99, 1.99, 2.86, 2.86]}, "guest_off_its_site_Å": 0.8, "largest_move_of_a_host_atom_Å": 0.99, "the_cell's_moment_μB": 1, "moment_on_the_guest_μB": 0.01, "highest_filled_orbital": {"eV": -0.07, "percent_on_the_guest": 2}, "lowest_empty_orbital": {"eV": 4.8, "percent_on_the_guest": 1}}, "+1": {"is_settled": false, "nearest_atoms_Å": {"O": [1.97, 1.97, 2.06, 2.06, 2.55, 2.78]}, "guest_off_its_site_Å": 0.19, "largest_move_of_a_host_atom_Å": 0.41, "the_cell's_moment_μB": 1, "moment_on_the_guest_μB": 0.09, "highest_filled_orbital": {"eV": 0.26, "percent_on_the_guest": 8}, "lowest_empty_orbital": {"eV": 3.96, "percent_on_the_guest": 11}}, "0": {"is_settled": false, "nearest_atoms_Å": {"O": [1.97, 1.97, 2.07, 2.07, 2.8, 2.81]}, "guest_off_its_site_Å": 0.22, "largest_move_of_a_host_atom_Å": 0.46, "the_cell's_moment_μB": 0, "highest_filled_orbital": {"eV": 0.5, "percent_on_the_guest": 17}, "lowest_empty_orbital": {"eV": 5.73, "percent_on_the_guest": 41}}, "-2": {"is_settled": false, "nearest_atoms_Å": {"O": [2.01, 2.02, 2.66, 2.79], "Dy": [3.06, 3.14]}, "guest_off_its_site_Å": 1.14, "largest_move_of_a_host_atom_Å": 0.42, "the_cell's_moment_μB": 0, "highest_filled_orbital": {"eV": 1.43, "percent_on_the_guest": 40}, "lowest_empty_orbital": {"eV": 7.25, "percent_on_the_guest": 3}}, "-4": {"is_settled": false, "nearest_atoms_Å": {"O": [2.49, 2.93, 3.07], "Dy": [2.87, 3.05]}, "guest_off_its_site_Å": 1.23, "largest_move_of_a_host_atom_Å": 1.24, "the_cell's_moment_μB": 0, "highest_filled_orbital": {"eV": 3.72, "percent_on_the_guest": 42}, "lowest_empty_orbital": {"eV": 7.27, "percent_on_the_guest": 2}}}}}, "structure": {"host": {"relaxed_in": "r²SCAN", "relaxed_by": "VASP 6.6.1", "cell": {"a": 10.599}, "sites": [["Dy", "8a", 0, 0, 0], ["Dy", "24d", 0.2823, 0, 0.25], ["O", "48e", 0.0986, 0.1412, 0.6295]], "starting_structure": "a calculated one from the Materials Project"}, "defect_in_r²SCAN": {"supercell_vectors_Å": [[0.0, 0.0, -10.599], [0.0, 10.599, 0.0], [10.599, 0.0, 0.0]], "the_16_nearest_atoms_from_the_guest_by_charge_Å": {"+3, not settled": [["O", 0.32, -1.53, -1.27], ["O", 0.32, 1.53, 1.27], ["O", 0.01, -1.31, 1.55], ["O", 0.01, 1.31, -1.55], ["O", -2.82, 0.45, 0.52], ["O", -2.83, -0.45, -0.52], ["Dy", 1.56, 0.0, 2.7], ["Dy", 1.56, 0.0, -2.7], ["Dy", 1.53, -2.7, 0.36], ["Dy", 1.53, 2.7, -0.36], ["O", 2.88, -1.04, 1.16], ["O", 2.88, 1.04, -1.16], ["Dy", -1.1, 2.39, 2.75], ["Dy", -1.1, -2.39, -2.75], ["Dy", -1.16, 2.99, -2.65], ["Dy", -1.16, -2.99, 2.65]], "+2": [["O", -1.49, 0.96, 1.05], ["O", -1.5, -0.97, -1.03], ["O", 1.19, 1.28, 1.13], ["O", 0.51, 1.32, -1.53], ["O", 1.19, -1.29, -1.13], ["O", 0.5, -1.33, 1.53], ["Dy", 2.25, 2.67, -0.36], ["Dy", 2.24, -2.68, 0.37], ["Dy", 2.27, 0.04, -2.68], ["Dy", 2.27, -0.05, 2.69], ["Dy", -0.4, 2.28, 2.65], ["Dy", -0.4, -2.29, -2.64], ["O", 3.59, 1.06, -1.17], ["O", 3.59, -1.07, 1.17], ["Dy", -3.03, 0.06, -2.65], ["Dy", -3.03, -0.07, 2.65]], "+1": [["O", -1.44, 0.94, 1.08], ["O", -1.44, -1.0, -1.03], ["O", 1.25, 1.24, 1.14], ["O", 1.26, -1.32, -1.06], ["O", 0.9, 1.37, -1.66], ["O", 1.01, -1.55, 1.86], ["Dy", -0.24, -2.32, -2.59], ["Dy", -0.24, 2.24, 2.67], ["Dy", 2.4, 2.6, -0.33], ["Dy", 2.44, -0.03, -2.61], ["Dy", 2.37, -2.68, 0.46], ["Dy", 2.41, -0.1, 2.69], ["Dy", -2.89, 0.01, -2.62], ["Dy", -2.91, 2.63, 0.36], ["Dy", -2.89, -0.1, 2.7], ["Dy", -2.9, -2.71, -0.27]], "0": [["O", -1.39, -0.99, -1.07], ["O", -1.39, 0.99, 1.07], ["O", 1.32, 1.26, 1.08], ["O", 1.32, -1.25, -1.08], ["O", 1.26, -1.6, 1.96], ["O", 1.28, 1.61, -1.98], ["Dy", -0.12, -2.27, -2.63], ["Dy", -0.12, 2.27, 2.62], ["Dy", 2.49, -2.62, 0.42], ["Dy", 2.49, 2.62, -0.43], ["Dy", 2.55, -0.04, 2.63], ["Dy", 2.55, 0.05, -2.64], ["Dy", -2.77, -0.05, 2.66], ["Dy", -2.77, 0.05, -2.66], ["Dy", -2.78, -2.67, -0.31], ["Dy", -2.78, 2.68, 0.31]], "-2": [["O", -1.26, 0.01, -1.58], ["O", 1.36, -0.4, 1.47], ["O", -1.28, 2.21, 0.86], ["O", 1.94, -0.69, -1.88], ["Dy", 0.05, -2.0, 2.29], ["Dy", -2.57, -1.62, -0.72], ["Dy", 2.73, -1.59, -0.05], ["Dy", 0.14, -1.25, -3.01], ["O", -1.58, -2.82, 0.91], ["O", 1.86, 2.73, 1.04], ["Dy", -2.51, 1.03, 2.21], ["O", -1.08, -0.36, 3.34], ["O", 1.35, -3.22, 0.77], ["O", 1.41, 2.54, -2.22], ["O", -1.07, -2.88, -2.0], ["Dy", 2.76, 1.12, 2.23]], "-4": [["O", -1.19, 0.21, 2.16], ["O", -1.18, -2.19, -0.47], ["Dy", 0.24, 2.06, -1.91], ["O", 2.11, 1.05, -1.69], ["Dy", -2.28, -0.84, -1.81], ["Dy", -2.34, 1.69, 1.05], ["O", 2.04, 0.79, 2.17], ["O", -0.92, 0.52, -3.06], ["Dy", 2.79, 1.7, 0.31], ["O", 1.99, -2.54, -0.67], ["O", -1.47, 3.0, -0.54], ["Dy", 2.86, -0.9, -1.91], ["O", -3.5, 0.6, -0.53], ["Dy", 0.26, 1.35, 3.33], ["Dy", 0.25, -3.17, -1.84], ["O", 1.48, 3.45, -0.42]]}}}, "notes": {"on all the methods": ["Charges from +4 to −4 were calculated, in a supercell of 80 atoms whose images lie 10.6 Å apart. There, at one mean-value k-point, away from Γ, VASP relaxed 186 defect structures with PBEsol, and then, with r²SCAN, the best at each charge that the defect held. A relaxation stops, often at its first step in the second functional, once it is predicted to gain under 4 meV more in the first or 8 meV in the second (16 after its first step), and that gain is counted. One that runs out of steps may have up to 50 meV left. The size correction (after Kumagai and Oba) uses a static permittivity of 12.7. Of the structures in PBEsol, 80 began from random distortions on the reported site, at charges of +3, +2, +1, 0, −1, −2, −3 and −4, and seven of these came to no usable end. Where PBEsol left other forms near the best there, the lowest few were relaxed in r²SCAN too. Last, 21 in PBEsol began from the best structure of a nearby charge. That stage found no clearly lower state that is counted. Since the first supercell's size can decide between close structures, one more of them, at a charge of −4, was relaxed in r²SCAN in a larger one too. No clearly lower state came of that. Each of two sites of Dy had its own search through the charges. The numbers here are for the site Dy2, on which the defect costs least in r²SCAN, to within 0.1 eV, in mid-gap.", "The levels on the other site are only for information, and are from r²SCAN's energies in the first supercell, counted from HSE06's valence-band top. On Dy1 it costs 0.10 eV more in mid-gap, and has (+2/+1) at 1.59 eV; (+1/0) at 1.71 eV; (0/−2) at 2.79 eV; (−2/−4) at 4.78 eV.", "An electron that might trap itself beside it wasn't sought.", "Only the nearest neighbours are listed, so longer bonds may be left out.", "An element's sites are numbered in the order in which the structure lists them.", "Every value leaves out spin–orbit coupling, which in r²SCAN narrows the host's gap by 0.02 eV (0%). It is strong in the 5d shell of Au, so any level or spin that involves that shell is less sure.", "The host was relaxed with its symmetry kept. On a coarser k-mesh that both codes took, VASP's gap with the supercell's PAW files differs from our DFT code's in HSE06 by +0.041 eV (+0.7%), and in DD-RSH-CAM by +0.044 eV (+0.7%). The conduction-band bottom is set by our DFT code's gap, so depths below it from VASP's cells would change by as much against VASP's own.", "DD-RSH-CAM's share of exact exchange comes from the electronic permittivity in r²SCAN, and wasn't made self-consistent. Fitted to the screening in the random-phase approximation on r²SCAN's bands, its inverse range is 1.41 Å⁻¹.", "The search can still miss a lower structure. In 91 settled defects of a random sample, twelve further random starting structures at each charge that they held lowered the least energy at some Fermi level by over 0.1 eV in 11, in r²SCAN's first supercell. The median of those falls was 0.4 eV (17% of the gap), and the largest 1.9 eV. Counting unstable charges too, 27 of 424 states fell by over 0.1 eV. This record's values include no such further random structures.", "Our DFT code ran the hybrids, and any G₀W₀, on VASP's lattice, where its own r²SCAN has this crystal under a pressure of 3.3 GPa. ", "To scale any error here, 0.1 eV is 1.8% of this crystal's gap in HSE06. The tests and other runs of ours that the methods' notes cite mostly used earlier builds of the programs."], "on r²SCAN": ["Aligned by the mean electrostatic potential, HSE06's valence-band top lies 0.75 eV below r²SCAN's, and its conduction-band bottom 0.18 eV above r²SCAN's, whose gap is 4.52 eV with the supercell's settings. The 4f electrons of Dy are held in the core, so any band edge, level or trapping that they would bring is left out. Unless it is said below, a deep level stays put while those edges move, so its depth changes by that edge's shift.", "With r²SCAN, VASP also relaxed the states that are stable or nearly so in a larger supercell, of 160 atoms whose images lie 15.0 Å apart, and corrected them likewise. That changed their energies by +0.14 eV at +3, +0.03 eV at +2, +0.01 eV at +1, −0.01 eV at +1 with the hole trapped, −0.01 eV at 0, +0.01 eV at −1, +0.02 eV at −2, +0.03 eV at −3 and +0.02 eV at −4. The results include those changes, while the structures and the relaxation that follows a capture are the first cell's. Any other charge takes the change of the nearest one that was repeated without a trapped carrier. Counting from the valence-band top, the first cell alone gave (+3/+2) at 0.20 eV; (+2/+1) unsettled at 1.09 eV; (+1/0) at 1.38 eV; (0/−2) at 2.73 eV; (−2/−4) at 5.10 eV. Not all of that is settled. A still larger cell might move (+3/+2) by up to as much again, either way.", "The level (+2/+1) isn't settled, since if the localised hole comes out too deep, it comes out too near the valence band. The crossing (+2/0) doesn't depend on that, and lies 1.21 eV above the valence-band top. At the level (+1/0) the hole is localised on and around one Au (one with 4 O neighbours). Its energy is taken from the orbital that it empties, in the distorted cell with that orbital filled, since r²SCAN would spread it out, and moves with the valence-band top from r²SCAN to HSE06. The level (0/−2) takes more than one electron at once (negative U), and there the charge −1 lies 0.17 eV higher. The level (−2/−4) takes more than one electron at once (negative U), and there the charge −3 lies 0.38 eV higher.", "At a charge of 0, it has 4 O at 2.01 to 2.12 Å, where Dy had 6 O at 2.25 to 2.34 Å (of which 2 O are now 2.83 to 2.85 Å away). At a charge of +2, it has 6 O at 2.06 to 2.09 Å, where Dy had 6 O at 2.25 to 2.34 Å. At a charge of −2, it has 2 O at 2.03 Å, where Dy had 6 O at 2.25 to 2.34 Å (of which 4 O are now 2.70 to 3.66 Å away), and lies 1.2 Å off the site. At a charge of +3, with one unpaired electron and 84% of the atoms' spin on two O, it has 4 O at 2.02 Å, where Dy had 6 O at 2.25 to 2.34 Å (of which 2 O are now 2.90 Å away), and lies 0.8 Å off the site, and 2 O atoms have moved 1.0 Å off their sites, and two O have formed a bond of 1.37 Å. At a charge of +1 the defect has the localised hole. 40% of its orbital is on one Au, with 38% in all on two O nearby. The Au's 4 bonds to O, of 2.01 to 2.12 Å, change by between −0.01 and +0.02 Å. Of the atoms that hold it, one Au and one O close from 2.85 to 2.34 Å.", "At a charge of −1 the defect can capture an electron from the conduction-band bottom, which frees 2.88 eV. The atoms then move, by 4.8 amu^½ Å in mass-weighted distance, and give 1.43 eV to phonons, so the emission peaks at 1.45 eV. Of that relaxation, 0.33 eV is the correction for the cell's size, mostly for the ions' polarisation beyond it. The motion and its forces are only those within the cell. By the forces that set off that motion, the phonons' mean energy is 48 meV, and so the Huang–Rhys factor is 30. That makes the band 0.62 eV wide at half its height in the cold, and 0.72 eV at 300 K. The two states' parabolas cross 0.37 eV up, which is the classical barrier to capture without light. Any error in HSE06's gap passes into these energies. This capture is at the level (−1/−2), 2.57 eV above the valence-band top and 2.88 eV below the conduction-band bottom. That isn't among the levels above, since the state at a charge of −1 misses being stable by 0.17 eV where it comes nearest. In that state, with one unpaired electron and 80% of the atoms' spin on one Au and two O, it has 4 O at 2.03 to 2.42 Å, where Dy had 6 O at 2.25 to 2.34 Å (of which 2 O are now 3.30 to 3.43 Å away), and lies 0.9 Å off the site. Stiff modes rule the phonons' mean energy, so the Huang–Rhys factor is a lower bound. This isn't the light of a transition within Au's own d or f shells, which wasn't calculated. In our tests of an earlier version of this method in GaN, emission peaks were 0.15 to 0.9 eV too low, or 4 to 26% of its gap.", "Where Au has a partly filled d or f shell, its levels are less sure, since r²SCAN misplaces such a shell.", "At a charge of +3 the last hole lies on the host, is repelled by the defect, and is bound by less than the valence-band top moves from r²SCAN to HSE06, so that charge isn't counted. By this method a hole also traps itself in the perfect crystal, by 0.48 eV, so no more than the rest of its depth binds it to the defect. Whether a charge more positive than +2 is stable isn't known, since that turns on an energy that this method can't give.", "These numbers aren't settled, and are only for information. With the Fermi level at the valence-band top, the formation energy came out at −0.16 eV at a charge of +3. Counted from the valence-band top, the runs put the level (+3/+2) at 0.09 eV and the level (+2/+1) at 1.04 eV.", "O₂ is taken as no richer than at 1000 K and 1 bar, and all else is at 0 K. With the Fermi level less than 0.04 eV above the valence-band top, or less than 1.53 eV below the conduction-band bottom, its energy is below zero, so it would form until it had pushed the Fermi level back.", "The size correction reaches 1.9 eV in the first supercell, so the energy at a charge of −4 is less sure. In GaN, two holes that spread as far over their neighbours as this one still came out about 0.2 eV too deep, or 6% of its gap, in the larger supercell. The charge +1 is stable by only 0.17 eV, which is within this method's error, so it may not be stable at all. HSE06 often makes so wide a gap too narrow, by a few tenths of an eV or, in the widest, by over 2 eV, so levels may lie further from one edge or both than is given, and one just inside the true gap may be missed. The edges' error also passes into the formation energies of charged states, and of those with a shallow or localised carrier.", "The chemical potentials rest on energies at 0 K in r²SCAN, by our DFT code, of the elements, the host and any competing phases, each relaxed within its symmetry and searched for lower magnetic states in small cells. Those phases were picked from lists of known and predicted crystals by earlier calculations and learned potentials' estimates, so one may have been missed. Unmeasured cells that seem to be only the host with a little of the guest weren't counted.", "In our DFT code's runs too the 4f electrons of Dy were held in the core, which can put a potential that is counted from the metal some tenths of an eV off."], "on HSE06": ["Our DFT code then relaxed the perfect cell and ten of the defect's structures in HSE06, on the same lattice. The perfect cell's atoms hardly moved. The valence-band top and the gap of 5.46 eV are HSE06's by our DFT code for the crystal's own cell, whose atoms were relaxed likewise, but on a k-mesh and with its symmetry kept. That widened the gap by 0.01 eV. The 4f electrons of Dy are held in the core, so any band edge, level or trapping that they would bring is left out.", "A charge of +3 isn't counted, since in r²SCAN the last carrier at +3 lies on the host, and is repelled by the defect.", "At each structure's end our DFT code searched for a lower electronic state, with the net spin free. The atoms were held in that search, so it can miss a state that is lower only once they have moved. For the states that count it found none more than 0.03 eV lower.", "At a charge of +1 the defect was also relaxed from the structure and spin that it has in DD-RSH-CAM, which gave no clearly lower state that it holds tightly.", "With r²SCAN, VASP also relaxed the states that are stable or nearly so in a larger supercell, of 160 atoms whose images lie 15.0 Å apart, and corrected them likewise. That changed their energies by +0.14 eV at +3, +0.03 eV at +2, −0.01 eV at +1, −0.01 eV at 0, +0.01 eV at −1, +0.02 eV at −2, +0.03 eV at −3 and +0.02 eV at −4. HSE06 wasn't run in that cell, and its energies at those charges are given the same changes. A still larger cell might move a level by up to as much again, either way. Any other charge takes the change of the nearest one that was repeated without a trapped carrier. Where its own hole is spread and not trapped, that state takes the change of the one without it.", "As the Fermi level rises through the gap, the defect's charge seems to go from +3 to +2, then 0, then −2, then −4. (+3/+2) isn't settled, and came out 0.62 eV above the valence-band top and 4.84 eV below the conduction-band bottom. (+2/0) lies 1.13 eV above the valence-band top and 4.33 eV below the conduction-band bottom. It takes more than one electron at once, but there the charge +1 lies 0.02 eV higher, so near that a negative U isn't shown. (0/−2) lies 2.79 eV above the valence-band top and 2.68 eV below the conduction-band bottom. It takes more than one electron at once (negative U), and there the charge −1 lies 0.22 eV higher. (−2/−4) lies 5.23 eV above the valence-band top and 0.23 eV below the conduction-band bottom. It takes more than one electron at once (negative U), and there the charge −3 lies 0.45 eV higher.", "Counting from the valence-band top, the study from r²SCAN's energies, in HSE06's gap of 5.45 eV on r²SCAN's structure, has (+3/+2) at 0.09 eV; (+2/+1) unsettled at 1.04 eV; (+1/0) at 1.38 eV; (0/−2) at 2.74 eV; (−2/−4) at 5.10 eV. That study's energy at a charge of +1 isn't plain r²SCAN's, whose self-interaction tends to spread a carrier. The trapped hole's energy is taken from its orbital, as calculated in the same structure without that carrier. Not all of that study's levels are settled.", "At a charge of 0, it has 4 O at 1.99 to 2.08 Å, where Dy had 6 O at 2.25 to 2.34 Å (of which 2 O are now 2.80 Å away). At a charge of +2, it has 6 O at 2.03 Å, where Dy had 6 O at 2.25 to 2.34 Å. At a charge of −2, it has 2 O at 2.01 Å, where Dy had 6 O at 2.25 to 2.34 Å (of which 4 O are now 2.66 to 3.61 Å away), and lies 1.2 Å off the site. At a charge of +3, with one unpaired electron and 91% of the atoms' spin on two O, it has 4 O at 2.00 Å, where Dy had 6 O at 2.25 to 2.34 Å (of which 2 O are now 2.86 Å away), and lies 0.8 Å off the site, and 2 O atoms have moved 1.0 Å off their sites, and two O have formed a bond of 1.32 Å.", "The defect's own relaxation in HSE06 gained 0.12 eV at +3, 0.10 eV at +2, 0.04 eV at +1, 0.04 eV at 0, 0.04 eV at −1, 0.01 eV at −2, 0.01 eV at −3 and 0.02 eV at −4. With self-interaction taken out, the study in r²SCAN traps a hole 1.38 eV from the valence-band top, at a charge of +1. Methods can differ by half an eV or more on such a carrier, even on one structure.", "The following capture's numbers are only for information, and aren't settled, since one of its two states isn't counted as stable. At a charge of −1 the defect can capture an electron from the conduction-band bottom, which frees 2.90 eV. The atoms then move, by 5.5 amu^½ Å in mass-weighted distance, and give 1.67 eV to phonons, so the emission peaks at 1.23 eV. Of that relaxation, 0.34 eV is the correction for the cell's size, mostly for the ions' polarisation beyond it. The motion and its forces are only those within the cell. By the forces that set off that motion, the phonons' mean energy is 50 meV, and so the Huang–Rhys factor is 34. That makes the band 0.68 eV wide at half its height in the cold, and 0.78 eV at 300 K. The two states' parabolas cross 0.23 eV up, which is the classical barrier to capture without light. Any error in HSE06's gap passes into these energies. This capture is at the level (−1/−2), 2.56 eV above the valence-band top and 2.90 eV below the conduction-band bottom. That isn't among the levels above, since the state at a charge of −1 misses being stable by 0.22 eV where it comes nearest. In that state, with one unpaired electron and 48% of the atoms' spin on one Au, it has 4 O at 2.03 to 2.36 Å, where Dy had 6 O at 2.25 to 2.34 Å (of which 2 O are now 3.23 to 3.30 Å away), and lies 0.8 Å off the site.", "Where Au has a partly filled d or f shell, its levels are less sure, since its starting structures and spins come from semilocal functionals, and a hybrid too can misplace such a shell. That near the conduction-band bottom, and at so high a charge, (−2/−4) may not lie in the gap at all, given the error of the correction for the cell's size.", "In the study in r²SCAN, but for the move of the valence-band top to HSE06's, the last hole at a charge of +2 is bound hardly more deeply, if at all, than one that traps itself in the perfect crystal, which gains 0.48 eV with its self-interaction avoided. So it may belong or pass to the host, and that charge may not be stable. HSE06 often makes so wide a gap too narrow, by a few tenths of an eV or, in the widest, by over 2 eV, so levels may lie further from one edge or both than is given, and one just inside the true gap may be missed.", "The search can miss holes that are trapped on separate anions, and the hybrid was given a further start for them only where its notes say so, on one choice of atoms. So a state with several holes may lie lower than any here, by some tenths of an eV or more, which would move or add levels on the valence band's side."], "on DD-RSH-CAM": ["Our DFT code then relaxed the perfect cell and ten of the defect's structures in DD-RSH-CAM, on the same lattice. The perfect cell's atoms hardly moved. The valence-band top and the gap of 6.73 eV are DD-RSH-CAM's by our DFT code for the crystal's own cell, whose atoms were relaxed likewise, but on a k-mesh and with its symmetry kept. That narrowed the gap by 0.01 eV. The 4f electrons of Dy are held in the core, so any band edge, level or trapping that they would bring is left out. DD-RSH-CAM's share of exact exchange falls from 100% at short range to 25% at long range, which is the inverse of the crystal's electronic permittivity, and is half way between at 0.3 Å.", "A charge of +3 isn't counted, since in r²SCAN the last carrier at +3 lies on the host, and is repelled by the defect.", "At each structure's end our DFT code searched for a lower electronic state, with the net spin free. The atoms were held in that search, so it can miss a state that is lower only once they have moved. For the states that count it found none more than 0.03 eV lower.", "At a charge of +1 the defect was also relaxed from the structure and spin that it has in HSE06, which gave no clearly lower state that it holds tightly.", "With r²SCAN, VASP also relaxed the states that are stable or nearly so in a larger supercell, of 160 atoms whose images lie 15.0 Å apart, and corrected them likewise. That changed their energies by +0.14 eV at +3, +0.03 eV at +2, −0.01 eV at +1, −0.01 eV at 0, +0.01 eV at −1, +0.02 eV at −2, +0.03 eV at −3 and +0.02 eV at −4. DD-RSH-CAM wasn't run in that cell, and its energies at those charges are given the same changes. A still larger cell might move a level by up to as much again, either way. Any other charge takes the change of the nearest one that was repeated without a trapped carrier. Where its own hole is spread and not trapped, that state takes the change of the one without it.", "As the Fermi level rises through the gap, the defect's charge seems to go from +3 to +1, then 0, then −2, then −4. (+3/+1) isn't settled, and came out 1.93 eV above the valence-band top and 4.80 eV below the conduction-band bottom. It takes more than one electron at once (negative U), and there the charge +2 lies 0.31 eV higher. (+1/0) lies 2.10 eV above the valence-band top and 4.63 eV below the conduction-band bottom. (0/−2) lies 3.66 eV above the valence-band top and 3.06 eV below the conduction-band bottom. It takes more than one electron at once (negative U), and there the charge −1 lies 0.14 eV higher. (−2/−4) lies 6.23 eV above the valence-band top and 0.49 eV below the conduction-band bottom. It takes more than one electron at once (negative U), and there the charge −3 lies 0.40 eV higher.", "Counting from the valence-band top, the study from r²SCAN's energies, in HSE06's gap of 5.5 eV, has (+3/+2) at 0.09 eV; (+2/+1) unsettled at 1.04 eV; (+1/0) at 1.38 eV; (0/−2) at 2.74 eV; (−2/−4) at 5.10 eV. That puts (+3/+2) 5.36 eV, (+1/0) 4.07 eV, (0/−2) 2.71 eV and (−2/−4) 0.35 eV below HSE06's conduction-band bottom. That study's energy at a charge of +1 isn't plain r²SCAN's, whose self-interaction tends to spread a carrier. The trapped hole's energy is taken from its orbital, as calculated in the same structure without that carrier. Not all of that study's levels are settled.", "At a charge of 0, it has 4 O at 1.97 to 2.07 Å, where Dy had 6 O at 2.25 to 2.34 Å (of which 2 O are now 2.80 Å away). At a charge of +1, with one unpaired electron and 77% of the atoms' spin on one O, it has 4 O at 1.97 to 2.06 Å, where Dy had 6 O at 2.25 to 2.34 Å (of which 2 O are now 2.55 to 2.78 Å away). At a charge of −2, it has 2 O at 2.01 Å, where Dy had 6 O at 2.25 to 2.34 Å (of which 4 O are now 2.66 to 3.61 Å away), and lies 1.1 Å off the site. At a charge of +3, with one unpaired electron and 94% of the atoms' spin on two O, it has 4 O at 1.99 Å, where Dy had 6 O at 2.25 to 2.34 Å (of which 2 O are now 2.86 Å away), and lies 0.8 Å off the site, and 2 O atoms have moved 1.0 Å off their sites, and two O have formed a bond of 1.28 Å.", "At a charge of +2 it can rearrange, but the best such structure that was found misses being stable by 0.31 eV where it comes nearest: it has 6 O at 2.01 Å, where Dy had 6 O at 2.25 to 2.34 Å.", "The defect's own relaxation in DD-RSH-CAM gained 0.26 eV at +3, 0.20 eV at +2, 0.33 eV at +1, 0.08 eV at 0, 0.08 eV at −1, 0.02 eV at −2, 0.02 eV at −3 and 0.02 eV at −4. With self-interaction taken out, the study in r²SCAN traps a hole 1.38 eV from the valence-band top, at a charge of +1. Methods can differ by half an eV or more on such a carrier, even on one structure.", "The following capture's numbers are only for information, and aren't settled, since one of its two states isn't counted as stable. At a charge of −2 the defect can capture a hole from the valence-band top, which frees 3.52 eV. The atoms then move, by 6.2 amu^½ Å in mass-weighted distance, and give 1.39 eV to phonons, so the emission peaks at 2.14 eV. Of that relaxation, 0.32 eV is the correction for the cell's size, mostly for the ions' polarisation beyond it. The motion and its forces are only those within the cell. By the forces that set off that motion, the phonons' mean energy is 39 meV, and so the Huang–Rhys factor is 35. That makes the band 0.55 eV wide at half its height in the cold, and 0.69 eV at 300 K. The two states' parabolas cross 0.82 eV up, which is the classical barrier to capture without light. Any error in DD-RSH-CAM's gap passes into these energies. This capture is at the level (−1/−2), 3.52 eV above the valence-band top and 3.20 eV below the conduction-band bottom. That isn't among the levels above, since the state at a charge of −1 misses being stable by 0.14 eV where it comes nearest. In that state, with one unpaired electron and 49% of the atoms' spin on one Au, it has 4 O at 2.05 to 2.32 Å, where Dy had 6 O at 2.25 to 2.34 Å (of which 2 O are now 3.20 to 3.23 Å away), and lies 0.8 Å off the site.", "Where Au has a partly filled d or f shell, its levels are less sure, since its starting structures and spins come from semilocal functionals, and a hybrid too can misplace such a shell.", "In our tests on oxides of Zn, Cd or main-group metals, DD-RSH-CAM's gap was usually wider than the measured one, in nine of them by 0.7 eV on average. So this gap may be too wide, and levels may lie nearer one edge or both than is given.", "The search can miss holes that are trapped on separate anions, and the hybrid was given a further start for them only where its notes say so, on one choice of atoms. So a state with several holes may lie lower than any here, by some tenths of an eV or more, which would move or add levels on the valence band's side."]}, "run_times": ["HSE06 single point, with a search for lower states, in our DFT code, 2 runs (80 atoms): 390 to 399 s each on 8 vCPUs (AMD EPYC, Intel Xeon).", "HSE06 relaxation, with a search for lower states, in our DFT code, 11 runs (80 atoms): 262 to 1,796 s each on 8 vCPUs (AMD EPYC, Intel Xeon).", "HSE06 band edges of the host in our DFT code (40 atoms): 62 s on 16 vCPUs (AMD EPYC).", "HSE06 relaxation of the host's own cell in our DFT code (40 atoms): 125 s on 8 vCPUs (AMD EPYC).", "HSE06 band edges of the host in our DFT code (40 atoms): 200 s on 8 vCPUs (Intel Xeon).", "DD-RSH-CAM single point, with a search for lower states, in our DFT code, 2 runs (80 atoms): 574 to 1,846 s each on 8 vCPUs (AMD EPYC).", "DD-RSH-CAM relaxation, with a search for lower states, in our DFT code, 11 runs (80 atoms): 232 to 3,387 s each on 8 vCPUs (AMD EPYC, Intel Xeon).", "DD-RSH-CAM band edges of the host in our DFT code (40 atoms): 78 s on 16 vCPUs (AMD EPYC).", "DD-RSH-CAM relaxation of the host's own cell in our DFT code (40 atoms): 244 s on 8 vCPUs (AMD EPYC).", "DD-RSH-CAM band edges of the host in our DFT code (40 atoms): 572 s on 8 vCPUs (Intel Xeon).", "HSE06 single point of a reference in our DFT code, 2 runs (1 to 2 atoms): 15 to 31 s each on 8 vCPUs (AMD EPYC).", "r²SCAN single point, with a search for lower states, in our DFT code, 7 runs (80 atoms): 59 to 325 s each on 8 vCPUs (AMD EPYC, Intel Xeon).", "r²SCAN single point of a reference in our DFT code, 2 runs (1 to 2 atoms): 4 to 7 s each on 8 vCPUs (AMD EPYC, Intel Xeon).", "G₀W₀ of the host in our DFT code (40 atoms): 27 s on 16 vCPUs (Intel Xeon).", "G₀W₀ of a doped supercell in our DFT code, 2 runs (80 atoms): 81 to 375 s each on 16 vCPUs (AMD EPYC, Intel Xeon)."]}